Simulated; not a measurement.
{"formula": "Rb2LiAlBr6", "space_group": "P-3m1", "property": "band gap", "method": {"name": "HSE06, without phonons or spin–orbit coupling, but for the values that name the coupling", "program": "dft"}, "values": {"band_gap_eV": 4.34, "gap_type": "direct", "valence_top_at": "Γ", "conduction_bottom_at": "Γ", "least_direct_gap_eV": 4.34, "band_gap_with_spin_orbit_eV": 4.31}, "structure": {"cell": {"a": 7.303, "c": 6.29}, "sites": [["Rb", "2d", "1/3", "2/3", 0.2622], ["Li", "1a", 0, 0, 0], ["Al", "1b", 0, 0, 0.5], ["Br", "6i", 0.1617, 0.8383, 0.7316]], "relaxed_in": "r²SCAN+rVV10", "starting_structure": "a calculated one from the Alexandria database"}, "ground_state": {"method": "r²SCAN+rVV10", "program": "dft", "energy_above_hull_meV_per_atom": 13, "band_gap_eV": 3.75, "magnetic_order": "none"}, "notes_on_the_results": {"notes": ["The gap with spin–orbit coupling is HSE06's, less the 0.03 eV that the coupling takes from the gap in r²SCAN on this structure."], "on_the_method": {"known_error": "In our tests on ten ionic halides to which it gave 4 to 6 eV, HSE06 was 1.1 to 2.6 eV narrower than the measured band gap."}}, "run_times": {"this_property": ["HSE06 single point with band energies (10 atoms, 3×3×3 k-mesh, bands at 3 k-points): 15 s on 16 vCPUs (Intel Xeon).", "r²SCAN single point, 2 runs (10 atoms): 5 s (150 k-points) and 6 s (48 k-points) on 4 vCPUs (Intel Xeon).", "r²SCAN single point with band energies, 2 runs (10 atoms, 48 k-points): 6 s (bands at 3 k-points) and 11 s (bands at 39 k-points) on 4 vCPUs (Intel Xeon).", "r²SCAN+SOC single point with band energies (10 atoms, 48 k-points, with a search for the band edges over many further k-points): 4 s on 16 vCPUs (AMD EPYC).", "Together these used 6.9 vCPU-minutes.", "Of these, the runs added for a study of the band edges with spin–orbit coupling (methods run: r²SCAN, r²SCAN+SOC) used 2.9 vCPU-minutes.", "A calculation may also rest on runs that weren't added for it."]}}